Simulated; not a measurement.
{"formula": "Sr3ZnGa", "space_group": "Cmcm", "property": "relaxed structure and formation energy", "method": {"name": "r²SCAN+rVV10", "program": "dft", "known_error": "On layered crystals in our tests, it missed measured formation enthalpies by 0.08 eV per atom and volumes by 1.9% on average. Its competing phases and elements may have used any of our builds. Put on one zero, their energies agreed within 0.13 meV per atom in nine of ten, but about one magnetic run in fifty ended in another state."}, "notes": ["A learned potential took the relaxation's first steps, and DFT finished it. No distortion of lower symmetry was looked for, except any that an order of spins or orbitals brings, so the crystal may be unstable against one.", "The hull is built from a list of measured and predicted phases of these elements, in the same method. Most of those were relaxed by a learned potential and then loosely by DFT, which in a few left the potential's cell as it was.", "The states at the Fermi level are averaged over about 0.1 eV.", "A label such as Sr1 counts that element's sites, in the structure's order.", "Our list of phases has no other structure of this formula, so none was compared."], "caution": "Some of these results are doubtful; see the notes after them.", "structure": {"cell": {"a": 5.529, "b": 21.927, "c": 5.525}, "sites": [["Sr", "4c", 0, 0.0789, 0.25], ["Sr", "4c", 0, 0.2494, 0.25], ["Sr", "4c", 0, 0.4199, 0.25], ["Zn", "4c", 0, 0.6629, 0.25], ["Ga", "4c", 0, 0.839, 0.25]], "relaxed_in": "r²SCAN+rVV10", "before_relaxation": {"source": "a calculated one from the Alexandria database", "space_group": "Cmcm", "cell": {"a": 5.612, "b": 21.848, "c": 5.603}, "sites": [["Sr", "4c", 0, 0.077, 0.25], ["Sr", "4c", 0, 0.2494, 0.25], ["Sr", "4c", 0, 0.4217, 0.25], ["Zn", "4c", 0, 0.6617, 0.25], ["Ga", "4c", 0, 0.8407, 0.25]]}}, "values": {"formation_energy_eV_per_atom": -0.258, "energy_above_hull_meV_per_atom": 23, "cohesive_energy_eV_per_atom": 2.37, "band_gap_eV": 0.0, "states_at_fermi_level_per_eV_per_atom": 0.63, "unenhanced_sommerfeld_coefficient_mJ_per_K2_per_mol_of_atoms": 1.49, "density_g_per_cm3": 3.95, "volume_Å3_per_atom": 33.49, "magnetic_order": "none", "dimensions_of_bonding": 2, "is_polar": false, "nearest_neighbours_Å": {"Sr–Ga": 3.29, "Sr–Zn": 3.31}, "neighbours": {"Sr1": "2 Ga at 3.30 Å, 2 Zn at 3.32 Å and 5 Sr (1 at 3.74 and 4 at 3.91 Å)", "Sr2": "4 Zn (2 at 3.35 and 2 at 3.37 Å), 4 Ga (2 at 3.37 and 2 at 3.39 Å) and 6 Sr (2 at 3.74 and 4 at 3.91 Å)", "Sr3": "2 Ga at 3.29 Å, 2 Zn at 3.31 Å and 5 Sr (1 at 3.74 and 4 at 3.91 Å)", "Zn": "8 Sr at 3.31 to 3.37 Å", "Ga": "8 Sr at 3.29 to 3.39 Å"}, "shortest_distances_of_other_pairs_Å": {"Zn–Ga": 3.86}, "lowest_mixture_of_other_formulas": [{"formula": "Sr8Ga7", "space_group": "P2_13", "share_of_atoms": 0.429, "formation_energy_eV_per_atom": -0.483, "structure_is_from": "the Materials Project"}, {"formula": "SrZn", "space_group": "Pnma", "share_of_atoms": 0.4, "formation_energy_eV_per_atom": -0.184, "structure_is_from": "the Materials Project"}, {"formula": "Sr", "share_of_atoms": 0.171}], "energy_above_that_mixture_meV_per_atom": 23}, "notes_on_the_results": {"notes": ["The strongest bonds, judged by their lengths, form layers, and the shortest contact between those is Sr–Sr at 4.43 Å.", "The formation energy is relative to fcc Sr (ferromagnetic in r²SCAN+rVV10, unlike the real metal; the moments lower that metal by about 8 meV per Sr atom), hcp Zn and α-Ga.", "The relaxed crystal is itself among the listed phases, one from Alexandria.", "No lower state came from starting with parallel or opposed spins. The first, coarse run had moments, which died in the relaxation.", "The Sr–Sr contact of 4.43 Å isn't counted as a bond, but is at most 5% longer than the bonds in Sr metal, so the crystal's bonding may well be three-dimensional after all."]}, "run_times": {"relaxation_and_ground_state": ["The learned potential PET-MAD, first guess at the structure, which DFT may not use (10 atoms): 13 s on 4 vCPUs (AMD EPYC).", "r²SCAN+rVV10 single point, 11 runs: from 10 s (10 atoms, 100 k-points, light settings) to 93 s (20 atoms, 70 k-points, spin-polarised, light settings) on 4 vCPUs, summing to 7.2 min.", "r²SCAN+rVV10 relaxation (10 atoms, 189 k-points, spin-polarised, 5 steps): 55 s on 4 vCPUs (AMD EPYC 9R45).", "r²SCAN+rVV10 relaxation (10 atoms, 189 k-points, spin-polarised, 5 steps): 25 s on 16 vCPUs (AMD EPYC).", "r²SCAN+rVV10 relaxation (10 atoms, 270 k-points, 2 steps): 3 s on one H100 GPU.", "r²SCAN+rVV10 single point with band energies (10 atoms, 128 k-points, bands at 116 k-points): 62 s on 4 vCPUs (Intel Xeon Platinum 8488C).", "Together these used 44 vCPU-minutes and 3 s of an H100."]}}